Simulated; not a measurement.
{"formula": "Y3Au4Al2", "space_group": "C2/m", "property": "Bader charges", "method": {"name": "r²SCAN, with Bader's analysis of the density", "program": "our DFT code", "known_error": "In our tests on over 100 crystals, our DFT code's and VASP's mean charges of an element differed by 0.01 e in the median, and by about 0.3 e at most, in perchlorates, where our DFT code's match a calculation with all the electrons."}, "notes": ["Sites are numbered by element in the order of the structure's list, and are given only where an element's atoms differ by 0.05 e or more.", "A Bader charge is not an oxidation state: in a salt it's usually smaller, and in an alloy it also counts how the atoms share the space.", "Our own script averages the atoms' charges, and gives any maximum of the density on a bond between two like atoms of a non-metal or metalloid to those atoms.", "Electrons between the atoms, as in an electride, count as an atom's unless the density has a maximum there.", "The values leave out spin–orbit coupling."], "values": {"mean_charges_e": {"Y": 1.78, "Au": -2.03, "Al": 1.39}, "charges_of_unlike_sites_e": {"Y1": 1.84, "Y2": 1.74, "Au1": -2.34, "Au2": -1.71}, "mean_basin_volumes_Å3": {"Y": 15.5, "Au": 30.8, "Al": 10.4}}, "structure": {"cell": {"a": 10.773, "b": 4.509, "c": 8.651, "beta": 115.03}, "sites": [["Y", "2a", 0, 0, 0], ["Y", "4i", 0.3564, 0, 0.3097], ["Au", "4i", 0.0835, 0, 0.4047], ["Au", "4i", 0.2826, 0, 0.9269], ["Al", "4i", 0.3423, 0, 0.6699]], "relaxed_in": "r²SCAN", "starting_structure": "a calculated one from the Alexandria database"}, "ground_state": {"method": "r²SCAN", "program": "our DFT code", "energy_above_hull_meV_per_atom": 10, "magnetic_order": "none"}, "run_times": {"this_property": ["Our DFT code, r²SCAN single point with Bader charges (9 atoms, 450 k-points): 16 s on 16 vCPUs (AMD EPYC)."]}}